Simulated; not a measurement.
{"formula": "SrYSi2", "space_group": "Amm2", "property": "relaxed structure and formation energy", "method": {"name": "r²SCAN", "program": "dft", "known_error": "On alloys and other crystals with few anions or none in our tests, it missed measured formation enthalpies by 0.05 eV per atom and volumes by 1.5% on average. Its competing phases and elements may have used any of our builds. Put on one zero, their energies agreed within 0.13 meV per atom in nine of ten, but about one magnetic run in fifty ended in another state."}, "notes": ["A learned potential took the relaxation's first steps, and DFT finished it. No distortion of lower symmetry was looked for, except any that an order of spins or orbitals brings, so the crystal may be unstable against one.", "The hull is built from a list of measured and predicted phases of these elements, in the same method. Most of those were relaxed by a learned potential and then loosely by DFT, which in a few left the potential's cell as it was.", "In our tests the cohesive energies of 22 transition metals missed by 0.4 eV per atom on average, and a compound carries its elements' errors in proportion.", "The states at the Fermi level are averaged over about 0.1 eV.", "A label such as Si1 counts that element's sites, in the structure's order.", "Our list of phases has no other structure of this formula, so none was compared."], "caution": "Some of these results are doubtful; see the notes after them.", "values": {"formation_energy_eV_per_atom": -0.621, "energy_above_hull_meV_per_atom": 103, "cohesive_energy_eV_per_atom": 4.43, "band_gap_eV": 0.0, "states_at_fermi_level_per_eV_per_atom": 0.43, "unenhanced_sommerfeld_coefficient_mJ_per_K2_per_mol_of_atoms": 1.02, "density_g_per_cm3": 3.94, "volume_Å3_per_atom": 24.52, "magnetic_order": "antiferromagnetic", "kind_of_order_is_decided_in_this_method": true, "net_moment_μB_per_formula_unit": 0.0, "dimensions_of_bonding": 3, "is_polar": true, "nearest_neighbours_Å": {"Si–Si": 2.47, "Y–Si": 3.04, "Sr–Si": 3.13}, "neighbours": {"Sr": "7 Si (5 at 3.13 and 2 at 3.34 Å) and 6 Y (2 at 3.70 and 4 at 3.86 Å)", "Y": "7 Si (4 at 3.04, 2 at 3.12 and 1 at 3.44 Å) and 6 Sr (2 at 3.70 and 4 at 3.86 Å)", "Si1": "2 Si at 2.47 Å (105° apart), 4 Y at 3.04 Å and 3 Sr (1 at 3.13 and 2 at 3.34 Å)", "Si2": "2 Si at 2.47 Å (105° apart), 3 Y (2 at 3.12 and 1 at 3.44 Å) and 4 Sr at 3.13 Å"}, "shortest_distances_of_other_pairs_Å": {"Sr–Sr": 3.91, "Y–Y": 3.91}, "lowest_mixture_of_other_formulas": [{"formula": "SrSi", "space_group": "Cmcm", "share_of_atoms": 0.5, "formation_energy_eV_per_atom": -0.547, "structure_is_from": "the Materials Project"}, {"formula": "YSi", "space_group": "Cmcm", "share_of_atoms": 0.5, "formation_energy_eV_per_atom": -0.9, "structure_is_from": "the Materials Project"}], "energy_above_that_mixture_meV_per_atom": 103}, "structure": {"cell": {"a": 3.908, "b": 4.477, "c": 11.213}, "sites": [["Sr", "2a", 0, 0, 0], ["Y", "2b", 0.5, 0, 0.2801], ["Si", "2a", 0, 0, 0.7209], ["Si", "2b", 0.5, 0, 0.5868]], "relaxed_in": "r²SCAN", "before_relaxation": {"source": "a calculated one from the Open Quantum Materials Database", "space_group": "Amm2", "cell": {"a": 3.906, "b": 4.472, "c": 11.141}, "sites": [["Sr", "2a", 0, 0, 0], ["Y", "2b", 0.5, 0, 0.2807], ["Si", "2a", 0, 0, 0.7209], ["Si", "2b", 0.5, 0, 0.5843]]}}, "notes_on_the_results": {"notes": ["The formation energy is relative to fcc Sr (ferromagnetic in r²SCAN, unlike the real metal; the moments lower that metal by about 8 meV per Sr atom), hcp Y (ferromagnetic in r²SCAN, unlike the real metal; the moments lower that metal by about 40 meV per Y atom) and diamond Si.", "Only some starts reach its moments, and DFT often gives such a metal moments that the real one lacks, so this one's may not be real."]}, "run_times": {"relaxation_and_ground_state": ["The learned potential PET-MAD, first guess at the structure, which DFT may not use (4 atoms): 11 s on 4 vCPUs (Intel Xeon).", "r²SCAN single point, 9 runs: from 8 s (4 atoms, 448 k-points, light settings) to 25 s (8 atoms, 224 k-points, spin-polarised, light settings) on 4 vCPUs (Intel Xeon), summing to 2.0 min.", "r²SCAN single point, 3 runs (8 atoms, spin-polarised): from 7 s (270 k-points, light settings) to 42 s (1,080 k-points) on 16 vCPUs (Intel Xeon), summing to 59 s.", "r²SCAN relaxation (4 atoms, 400 k-points, 5 steps): 16 s on 4 vCPUs (Intel Xeon).", "r²SCAN relaxation, 3 runs: from 11 s (8 atoms, 210 k-points, spin-polarised, 5 steps) to 51 s (4 atoms, 2,160 k-points, spin-polarised, 6 steps) on 16 vCPUs (Intel Xeon), summing to 87 s.", "r²SCAN single point with band energies (8 atoms, 1,080 k-points, bands at 225 k-points, spin-polarised): 46 s on 16 vCPUs (Intel Xeon).", "Together these used 61 vCPU-minutes."]}}